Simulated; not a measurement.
{"formula": "YAuGa", "space_group": "C2/m", "property": "plasma frequency and Fermi velocity", "method": {"name": "r²SCAN", "program": "The DFT code and BoltzTraP2 26.3.1", "known_error": "In our tests on 28 metals, its plasma frequencies missed the measured ones by 13% in the median and were mostly too high, most of all in the magnets Fe and FeSn, at 1.7 and 2.6 times the measured."}, "notes": ["BoltzTraP2 interpolated the bands from 485 irreducible k-points. The sums over the Fermi surface are at 300 K, without spin–orbit coupling. The plasma frequency is Drude's, unscreened. All electrons are taken to have one mean free path λ, which isn't calculated. Correlations that make electrons heavier are left out."], "caution": "The crystal's structure or ground state is in some doubt; see the notes after the results.", "structure": {"cell": {"a": 10.456, "b": 4.459, "c": 7.13, "beta": 131.86}, "sites": [["Y", "4i", 0.0371, 0, 0.297], ["Au", "4i", 0.3229, 0, 0.2831], ["Ga", "4i", 0.3422, 0, 0.8945]], "relaxed_in": "r²SCAN", "starting_structure": "a calculated one from the Materials Project"}, "values": {"plasma_frequency_eV": 4.24, "rms_fermi_velocity_1e5_m_per_s": 6.55, "resistivity_times_mean_free_path_1e-16_ohm_m2": 19.0, "lowest_plasma_frequency_eV": 3.74, "highest_plasma_frequency_eV": 4.58, "resistivity_times_mean_free_path_along_best_axis_1e-16_ohm_m2": 16.9, "resistivity_times_mean_free_path_along_worst_axis_1e-16_ohm_m2": 24.9}, "ground_state": {"method": "r²SCAN", "program": "dft", "energy_above_hull_meV_per_atom": 31, "magnetic_order": "none"}, "notes_on_the_results": {"notes": ["The plasma frequency is 4.58 eV along b, 4.34 at 2° from a and 3.74 at 2° from the normal to the ab plane, with a root mean square of 4.24. On their own k-mesh, these sums have 0.33 states per eV and atom at the Fermi level.", "The resistivity times λ is 16.9 × 10⁻¹⁶ Ω m² along b, 17.2 at 2° from [10−1] and 24.9 at 22° from the normal to the ab plane, with a harmonic mean of 19.0.", "The remaining notes are on the crystal's structure and ground state.", "The crystal lies 31 meV per atom above another structure of this formula, one built by analogy with a form of CeAgGa, in space group Imm2."]}, "run_times": {"this_property": ["r²SCAN single point with band energies (6 atoms, 360 k-points, bands at 163 k-points): 20 s on 4 vCPUs (AMD EPYC).", "r²SCAN single point with band energies, 2 runs (6 atoms, 360 k-points): 10 s (bands at 485 k-points) and 12 s (bands at 320 k-points) on 16 vCPUs (AMD EPYC).", "BoltzTraP2, band interpolation and Boltzmann transport, 2 runs (6 atoms, 3 bands): 6 s (163 irreducible k-points) and 7 s (485 irreducible k-points) on 4 vCPUs (AMD EPYC).", "Together these used 8.1 vCPU-minutes."]}}